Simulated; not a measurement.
{"formula": "K2CaZr(C2O4)4·8H2O", "space_group": "I-4", "property": "spin–orbit splittings at the band edges", "method": {"name": "r²SCAN with spin–orbit coupling", "program": "dft", "known_error": "In our tests on 11 semiconductors with no atom heavier than tellurium, r²SCAN's split-off energies were typically 5% under the measured ones (in Carrier and Wei, arXiv:cond-mat/0403409), while its gaps are usually too narrow, and its spin splittings have had only one test against measurement (Sakano et al., arXiv:1205.3005)."}, "notes": ["The bands, and so the gap, were made self-consistent with spin–orbit coupling, with no atom moved.", "Coordinates of k are in the reciprocal axes of the conventional cell.", "The remaining notes are on the crystal's structure and ground state.", "The gap in r²SCAN+rVV10 is typically 20 to 30% too narrow, by our tests."], "structure": {"cell": {"a": 11.294, "c": 8.66}, "sites": [["K", "2a", 0, 0, 0], ["K", "2c", 0, 0.5, 0.25], ["Ca", "2b", 0, 0, 0.5], ["Zr", "2d", 0, 0.5, 0.75], ["H", "8g", 0.0911, 0.2459, 0.2624], ["H", "8g", 0.0917, 0.7413, 0.9906], ["H", "8g", 0.1684, 0.7499, 0.1394], ["H", "8g", 0.1678, 0.2509, 0.1123], ["C", "8g", 0.0015, 0.2782, 0.5465], ["C", "8g", 0.0072, 0.7685, 0.7122], ["O", "8g", 0.0035, 0.2062, 0.4386], ["O", "8g", 0.005, 0.687, 0.8154], ["O", "8g", 0.0066, 0.3899, 0.5367], ["O", "8g", 0.016, 0.8755, 0.7341], ["O", "8g", 0.1469, 0.2951, 0.2057], ["O", "8g", 0.1478, 0.792, 0.044]], "relaxed_in": "r²SCAN+rVV10", "starting_structure": "a measured one from the Crystallography Open Database"}, "values": {"r²SCAN_gap_without_the_coupling_eV": 3.6, "r²SCAN_gap_with_the_coupling_eV": 3.6, "valence_top_at": "near k = (0, 0, 0.4)", "conduction_bottom_at": "Γ", "valence_spin_splitting_meV": 0, "conduction_spin_splitting_meV": 0, "conduction_spin_splitting_coefficient_α_eV_Å": "under 0.05"}, "ground_state": {"method": "r²SCAN+rVV10", "program": "dft", "energy_above_hull_meV_per_atom": 35, "magnetic_order": "none"}, "notes_on_the_results": {"notes": ["Without the coupling, neither edge is a threefold level that lies clear of the other bands, so no split-off energy is given.", "Spins at the valence edge: the band's two branches lie within 1 meV of each other. The edge is a valley away from the k-points at which time reversal makes them meet, so it has no linear coefficient.", "Spins at the conduction edge: the band's two branches lie within 1 meV of each other. Near Γ they have no splitting that is linear in k, or one with a coefficient under 0.05 eV Å."]}, "run_times": {"this_property": ["r²SCAN single point (52 atoms, 3×3×3 k-mesh): 20 s on 4 vCPUs (AMD EPYC).", "r²SCAN single point (52 atoms, 96 k-points): 24 s on 16 vCPUs (AMD EPYC).", "r²SCAN single point with band energies, 2 runs (52 atoms, 3×3×3 k-mesh): 23 s (bands at 27 k-points) and 46 s (bands at 26 k-points) on 16 vCPUs.", "r²SCAN+SOC single point with band energies (52 atoms, 3×3×3 k-mesh, with a search for the band edges over many further k-points): 1.9 min on 16 vCPUs (AMD EPYC).", "Together these used 56 vCPU-minutes."]}}